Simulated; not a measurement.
{"formula": "KTaO3", "space_group": "Pm-3m", "property": "the electronic and static permittivities, Born charges and optical vibrations at Γ", "method": {"name": "the dielectric response, starting from the crystal as relaxed in B3LYP", "program": "our DFT code", "run_in": "B3LYP", "as_run": ["Our DFT code calculated the response to a field and the vibrations at Γ by perturbation theory in B3LYP, for the relaxed crystal."], "by_quantity": ["birefringence: B3LYP, of the electrons alone, at long wavelengths; in size", "refractive index: B3LYP, of the electrons alone, at long wavelengths"], "in_general": "Perturbation theory gives the electronic permittivity and, except in most magnets, the Born charges. Where it can't take the ground state's functional, another stands in. Harmonic vibrations give the ions' part. Against measurements, r²SCAN's electronic permittivity was typically 5% off (HSE06's 2%), at worst 31% high or 66% low, and the top frequency 3%. Across 120 crystals, r²SCAN's static permittivity was typically 4% off below 20, and 21% above. Our DFT code gives the electrons' response and force constants. A repeat uses VASP. Our own scripts take slopes where runs give only forces or Berry phases, impose symmetry and sum rules, find the modes, and apply Gonze and Lee's formulas."}, "notes": ["Our DFT code calculated the response to a field and the vibrations at Γ by perturbation theory in B3LYP, for the relaxed crystal."], "caution": "Some of these results are doubtful; see the notes after them.", "values": {"electronic_permittivity": 4.58, "static_permittivity": null, "refractive_index": 2.141, "birefringence": 0, "lowest_optical_vibration_at_Γ_in_cm⁻¹": -102, "highest_vibration_at_Γ_without_the_longitudinal_shift_in_cm⁻¹": 517, "highest_vibration_at_Γ_with_the_longitudinal_shift_in_cm⁻¹": 785}, "structure": {"cell": {"a": 4.017}, "sites": [["K", "1a", 0, 0, 0], ["Ta", "1b", 0.5, 0.5, 0.5], ["O", "3c", 0, 0.5, 0.5]], "relaxed_in": "B3LYP", "starting_structure": "a measured one from the Crystallography Open Database"}, "notes_on_the_results": {"notes": ["Electronic permittivity ε∞, with the ions held: 4.58. Well below the gap and above the vibrations, the mean gives a refractive index of 2.141.", "Born charges in e, as means over directions: K +1.15, Ta +8.44, O −3.19 (principal values −6.29, −1.65 and −1.65).", "The static permittivity is too unsure to count as a result. A vibration at Γ is imaginary, at 102i cm⁻¹, so in B3LYP the crystal would distort, unless zero-point motion or heat holds it. The ions' response holds only at a minimum. Moving the atoms along the vibration at 102i cm⁻¹ would lower the space group to P4mm, R3m or Amm2, or further, depending on how its components are combined. From the electrons and the real vibrations alone, the static permittivity would be 10.1.", "Optical vibrations at Γ, without the longitudinal shift, in cm⁻¹: 102i* (×3), 184* (×3), 276 (×3), 517* (×3). Those marked * are infrared-active. The lowest one's kinetic energy is 74% O and 25% Ta, and the highest one's 100% O. With the field that a long polar wave brings, the highest frequency in any direction is 785 cm⁻¹, and that vibration's kinetic energy is 92% O."], "on_the_method": {"caveats": ["The static permittivity is too unsure to count as a result. A vibration at Γ is imaginary, at 102i cm⁻¹, so in B3LYP the crystal would distort, unless zero-point motion or heat holds it."]}}, "run_times": {"this_calculation": ["Our DFT code, B3LYP DFPT Γ-point phonons with their ground state (5 atoms, 128 k-points): 55 s on 16 vCPUs (Intel Xeon).", "Our DFT code, B3LYP single point (5 atoms, 54 k-points): 7 s on 16 vCPUs (AMD EPYC).", "Our DFT code, B3LYP DFPT permittivity and Born charges with their ground state, 2 runs (5 atoms): 11 s (54 k-points) and 18 s (128 k-points) on 16 vCPUs.", "Together these used 24 vCPU-minutes."]}}